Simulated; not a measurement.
{"formula": "NaCaVO4", "space_group": "Cmcm", "property": "band gap", "method": {"name": "HSE06, without phonons or spin–orbit coupling, but for the values that name the coupling", "program": "dft"}, "notes": ["HSE06's band edges were sought on its k-mesh, at points where the ground state's bands lie at or near their edges, and where its own levels pointed to a narrower gap. So a place that symmetry doesn't fix is usually taken from those bands, and is only rough.", "Coordinates of k are in the reciprocal axes of the conventional cell."], "caution": "The crystal's structure or ground state is in some doubt; see the notes after the results.", "values": {"band_gap_eV": 5.32, "gap_type": "indirect, but nearly direct", "valence_top_at": "near k = (0, 0, 0.41)", "conduction_bottom_at": "Γ", "least_direct_gap_eV": 5.34, "least_direct_gap_at": "Γ", "band_gap_with_spin_orbit_eV": 5.31}, "structure": {"cell": {"a": 5.876, "b": 9.262, "c": 7.119}, "sites": [["Na", "4c", 0, 0.3204, 0.25], ["Ca", "4a", 0, 0, 0], ["V", "4c", 0, 0.6472, 0.25], ["O", "8f", 0, 0.2469, 0.5576], ["O", "8g", 0.2396, 0.5367, 0.25]], "relaxed_in": "r²SCAN", "starting_structure": "a calculated one from the Materials Project"}, "ground_state": {"method": "r²SCAN", "program": "dft", "energy_above_hull_meV_per_atom": 13, "band_gap_eV": 4.09, "magnetic_order": "none"}, "notes_on_the_results": {"notes": ["The gap with spin–orbit coupling is HSE06's, less the 0.01 eV that the coupling takes from the gap in r²SCAN on this structure.", "The remaining notes are on the crystal's structure and ground state.", "The crystal lies 13 meV per atom above another structure of this formula, one built by analogy with a form of NaCaAsO₄, in space group Pnma."], "on_the_method": {"known_error": "In our tests on 35 oxides of early transition metals to which it gave over 4 eV, HSE06's gap was always wider than the measured one, mostly an edge of absorption, by 1.0 eV on average."}}, "run_times": {"this_property": ["HSE06 single point with band energies (14 atoms, 36 k-points, bands at 6 k-points): 26 s on 16 vCPUs (AMD EPYC).", "r²SCAN+SOC single point with band energies (14 atoms, 48 k-points, with a search for the band edges over many further k-points): 11 s on 16 vCPUs (AMD EPYC).", "Together these used 9.9 vCPU-minutes.", "Of these, the runs added for a study of the band edges with spin–orbit coupling (methods run: r²SCAN+SOC) used 2.9 vCPU-minutes.", "A calculation may also rest on runs that weren't added for it."]}}